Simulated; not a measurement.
{"material": "amorphous Ge₄₅Sb₁₈Se₃₇", "family": "infrared chalcogenide glasses", "design": {"base": "Ge", "second": "Sb", "second_percent": 18, "third": "Se", "third_percent": 37, "fourth": null, "fourth_percent": 0}, "nominal_atomic_percent": {"Ge": 45.0, "Sb": 18.0, "Se": 37.0}, "method": "One cell of this glass, which learned potentials quenched from the melt and DFT then relaxed. One cell's values scatter about the glass's. The melts were cooled under a load, which was chosen to bring six trial glasses near their measured densities. So fast a quench leaves more disorder than a real glass has, and the composition may really crystallise or unmix. VASP then calculated the cells in r²SCAN+rVV10 at one k-point, without spin. A cell counts as relaxed if no force is over 0.15 eV/Å. A learned potential proposes how the ions follow a strain or a field, and directions in which it slides are pinned. That can leave one cell's modulus a fifth too high. The moduli are Voigt's averages, an upper bound. Neighbours are counted within 0.4 Å of the sum of their covalent radii but not across four-membered rings, and their means are over the atoms. The mean bond length averages each kind of bond's median. The formation energy is from the elements' crystals and molecules, whose runs had their own cutoff and k-meshes, with no correction. The electrons' responses are plain r²SCAN's. The spectrum is of independent electrons on a finer mesh, with the empty bands raised by HSE06's shift. Tauc's line is fitted where α is 100,000 to 400,000 per cm. The index is at 1550 nm, from that spectrum alone. The index leaves out the defects' absorption, below the Tauc gap or under 0.25 eV in r²SCAN. A nearly gapless cell's index can be a fifth from the others'.", "check_against_measurements": {"summary": "Against measurements on chalcogenide films and glasses, this method's mean error, and its root-mean-square error in a change, were: density 3% low and 4% (32 cases, and 1 with no value); Young's modulus 14% low and 20% (32 cases); index 7% high and 11% (18 cases); dielectric constant κ 4% high and 24% (8 cases, and 2 with no value); Tauc gap 22% low and 29% (27 cases). Over amorphous materials of all sorts, they were 1% high and 2% for 50 bond lengths, and 1% high and 13% for 53 coordination numbers. Between like materials the Tauc gap did no better than predicting no change. There were too few cases to judge dielectric constant κ. No formation energy or thermal conductivity was compared.", "properties": {"density": {"bar": "met", "least_change_taken_as_resolved": "10%"}, "Young's modulus": {"bar": "missed, with an error in a change of 20%, against a bar of 13% and 44% for predicting no change", "least_change_taken_as_resolved": "22%"}, "refractive index": {"bar": "missed, with an error in a change of 11%, against a bar of 3.5% and 22% for predicting no change", "least_change_taken_as_resolved": "13%"}, "mean bond length": {"bar": "missed, with an error in a change of 2.7% among films, against a bar of 2% and 22% for predicting no change", "least_change_taken_as_resolved": "4%"}, "mean coordination number": {"bar": "missed, with an error in a change of 13% (15% among films), against a bar of 10% and 69% for predicting no change", "least_change_taken_as_resolved": "17%"}}, "failed": {"Tauc gap, between like materials": "an error in a change of 29%, against a bar of 9% and 24% for predicting no change"}}, "atoms_in_the_cell": {"Ge": 45, "Sb": 18, "Se": 37}, "density_g_per_cm3": 5.021, "youngs_modulus_gpa": 32.595, "mean_coordination": 3.12, "mean_bond_length_angstrom": 2.537, "formation_energy_ev_per_atom": -0.04, "refractive_index": 4.17, "tauc_gap_ev": 0.538, "bulk_modulus_gpa": 25.122, "shear_modulus_gpa": 12.695, "hse06_gap_between_levels_at_gamma_ev": 0.528, "failures": ["It gave no response to a field. Its gap in r²SCAN is under 0.25 eV, which is too narrow for a finite field."], "structure_from_the_learned_potential": {"cubic_cell_side_angstrom": 14.019, "positions_angstrom": {"Ge": [[2.883, 12.113, 0.058], [11.784, 1.346, 2.783], [8.751, 11.138, 7.386], [4.646, 6.929, 9.692], [8.887, 12.656, 5.388], [13.945, 13.134, 1.503], [12.886, 7.441, 0.552], [9.901, 5.505, 7.679], [8.807, 7.883, 4.79], [5.817, 7.798, 7.688], [8.835, 4.3, 0.72], [12.584, 12.361, 8.304], [11.038, 10.453, 8.013], [12.225, 2.756, 13.58], [11.857, 13.013, 11.296], [4.38, 9.653, 7.122], [2.459, 0.529, 10.255], [2.708, 11.527, 2.508], [1.814, 1.982, 6.547], [6.867, 0.733, 8.895], [11.409, 6.459, 12.81], [9.206, 6.727, 1.491], [7.999, 12.178, 11.302], [10.792, 9.24, 4.142], [4.427, 1.17, 8.785], [2.876, 7.445, 4.735], [11.06, 0.584, 13.024], [1.18, 13.959, 5.126], [4.939, 4.106, 0.265], [4.604, 10.018, 11.382], [1.066, 4.166, 5.532], [1.111, 7.752, 7.731], [7.543, 9.178, 6.518], [4.91, 11.153, 9.059], [1.039, 6.928, 1.544], [10.174, 11.218, 11.713], [1.677, 3.859, 13.397], [8.497, 0.317, 12.418], [6.171, 11.356, 12.682], [4.084, 6.509, 13.58], [7.215, 12.282, 8.983], [0.967, 4.486, 1.716], [7.702, 2.569, 7.446], [6.607, 4.699, 8.19], [2.91, 8.35, 0.744]], "Sb": [[10.218, 10.134, 0.088], [7.122, 0.717, 0.762], [6.606, 12.315, 2.396], [12.43, 6.235, 7.713], [13.082, 12.317, 5.665], [8.282, 2.28, 4.861], [9.064, 7.714, 13.018], [11.513, 7.043, 2.763], [12.314, 8.802, 6.343], [13.272, 9.045, 10.761], [12.153, 2.37, 7.103], [2.237, 9.941, 12.669], [0.134, 12.054, 10.415], [13.03, 9.849, 13.521], [12.373, 3.997, 1.99], [11.063, 0.344, 5.296], [5.011, 2.32, 2.288], [12.444, 4.625, 5.231]], "Se": [[0.375, 0.956, 3.022], [1.16, 13.697, 13.608], [3.863, 9.44, 2.675], [4.81, 13.295, 13.186], [2.535, 8.039, 9.723], [3.643, 2.64, 12.871], [2.187, 9.519, 6.171], [4.183, 2.066, 6.575], [4.87, 4.563, 9.843], [11.01, 13.963, 9.222], [8.242, 6.196, 9.213], [0.349, 11.05, 2.548], [8.935, 11.501, 3.28], [10.4, 4.185, 12.719], [3.318, 12.871, 8.433], [11.545, 13.279, 1.091], [7.418, 7.48, 2.857], [6.931, 0.039, 5.123], [7.551, 1.889, 10.896], [2.047, 6.017, 12.398], [5.573, 7.746, 11.788], [2.344, 5.746, 6.83], [5.737, 5.888, 6.306], [9.204, 5.498, 5.387], [7.048, 4.248, 13.159], [9.921, 3.15, 8.369], [0.584, 7.553, 3.817], [0.909, 1.67, 8.715], [9.263, 2.056, 1.667], [12.561, 6.322, 10.783], [14.003, 2.915, 11.998], [5.829, 10.445, 5.382], [10.642, 9.373, 10.174], [2.461, 4.013, 3.523], [6.905, 10.341, 0.646], [3.251, 12.909, 4.382], [6.544, 3.815, 3.666]]}}, "structure_relaxed_by_dft": {"cubic_cell_side_angstrom": 14.048, "positions_angstrom": {"Ge": [[2.916, 12.248, 0.152], [12.013, 1.891, 2.957], [8.665, 10.966, 7.428], [4.686, 7.064, 9.699], [8.861, 12.52, 5.469], [13.931, 13.348, 1.528], [12.861, 7.378, 0.531], [9.882, 5.422, 7.566], [8.748, 7.812, 4.76], [5.601, 7.735, 7.55], [8.906, 4.205, 0.677], [12.526, 12.26, 8.326], [11.011, 10.326, 7.984], [12.523, 2.798, 13.324], [11.909, 12.943, 11.409], [4.299, 9.738, 7.111], [2.549, 0.742, 10.327], [2.668, 11.661, 2.606], [1.807, 2.085, 6.592], [6.873, 0.625, 8.847], [11.413, 6.431, 12.745], [9.205, 6.592, 1.5], [8.05, 12.273, 11.274], [10.747, 9.172, 4.117], [4.442, 1.087, 8.727], [2.748, 7.588, 4.742], [11.186, 0.68, 12.993], [1.148, 0.056, 5.161], [4.932, 4.009, 0.694], [4.592, 10.228, 11.374], [0.983, 4.2, 5.496], [0.94, 8.006, 7.865], [7.436, 9.035, 6.516], [4.793, 11.247, 9.072], [1.103, 7.083, 1.438], [10.162, 11.197, 11.748], [1.969, 4.037, 13.359], [8.519, 0.363, 12.453], [6.194, 11.503, 12.691], [4.809, 6.534, 13.854], [7.161, 12.183, 9.002], [1.248, 4.648, 1.619], [7.675, 2.533, 7.457], [6.55, 4.694, 8.187], [3.195, 8.289, 0.794]], "Sb": [[10.127, 10.081, 0.084], [7.054, 0.772, 0.808], [6.592, 12.385, 2.436], [12.436, 5.984, 7.584], [13.184, 12.311, 5.729], [8.305, 2.167, 4.892], [9.039, 7.649, 13.083], [11.523, 6.911, 2.807], [12.259, 8.601, 6.301], [13.384, 9.061, 10.813], [11.992, 1.989, 7.077], [2.375, 9.976, 12.867], [0.093, 11.988, 10.414], [12.96, 9.831, 13.596], [12.722, 4.123, 1.555], [11.047, 0.067, 5.087], [4.935, 2.002, 2.511], [12.358, 4.217, 5.117]], "Se": [[0.522, 1.13, 3.019], [1.117, 13.756, 13.621], [3.765, 9.575, 2.818], [4.837, 13.442, 13.248], [2.551, 8.123, 9.754], [3.764, 2.558, 13.13], [2.076, 9.676, 6.205], [4.186, 2.116, 6.586], [4.96, 4.72, 9.994], [10.869, 13.765, 9.302], [8.254, 6.223, 9.076], [0.292, 11.255, 2.566], [8.901, 11.473, 3.285], [10.451, 4.141, 12.684], [3.191, 12.948, 8.466], [11.593, 13.714, 1.216], [7.36, 7.345, 2.825], [6.933, 13.985, 5.18], [7.375, 1.792, 10.89], [2.741, 6.153, 12.518], [5.912, 8.233, 11.389], [2.036, 5.912, 6.87], [5.557, 5.764, 6.266], [9.099, 5.41, 5.325], [6.996, 3.967, 13.368], [9.908, 3.09, 8.41], [0.518, 7.717, 3.701], [0.94, 1.772, 8.778], [9.277, 2.077, 1.751], [12.568, 6.303, 10.722], [0.276, 3.251, 11.83], [5.818, 10.452, 5.379], [10.75, 9.348, 10.216], [2.517, 4.139, 3.616], [6.709, 10.365, 0.64], [3.229, 13.033, 4.49], [6.466, 3.61, 3.823]]}}, "run_times": ["melt and quench on a learned NEP in LAMMPS, and an anneal on PET-MAD-S 1.6, 6 runs (100 atoms): 1,100 to 1,504 s each on 4 vCPUs (AMD EPYC).", "r²SCAN+rVV10 relaxation in VASP, 6 runs (100 atoms): 547 to 1,253 s each on 16 vCPUs (AMD EPYC, Intel Xeon).", "r²SCAN response to a field in VASP, with no result: 120 s on 16 vCPUs (AMD EPYC).", "r²SCAN+rVV10 elastic constants in VASP, 6 runs (100 atoms): 583 to 1,071 s each on 16 vCPUs (AMD EPYC, Intel Xeon).", "HSE06 levels in VASP, 4 runs (100 atoms): 107 to 168 s each on 16 vCPUs (AMD EPYC, Intel Xeon).", "r²SCAN optical spectrum in VASP, 4 runs (100 atoms): 533 to 1,524 s each on 16 vCPUs (AMD EPYC).", "r²SCAN response to a field in VASP, 3 runs (100 atoms): 3,348 to 4,710 s each on 16 vCPUs (AMD EPYC).", "r²SCAN+rVV10 force constants in VASP, 3 runs (100 atoms): 516 to 1,012 s each on 16 vCPUs (AMD EPYC)."]}